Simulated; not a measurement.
{"formula": "Na3Ag3ZnF8", "space_group": "R-3m", "property": "refractive index and optical absorption", "method": {"name": "r²SCAN by independent particles, moved to HSE06's gap, without excitons, local fields, phonons or spin–orbit coupling", "program": "dft", "known_error": "In our tests on 54 crystals with direct gaps over 1.2 eV, it missed the refractive index measured below the gap by 3% on average, while Abbe numbers were about a quarter too high, and absorption near the edge was often only half the measured."}, "notes": ["The onsets share the error of HSE06's gap. In our tests on 80 compounds of Cu or Ag, HSE06 missed the measured gap by 0.35 eV on average, and was usually too narrow.", "The remaining notes are on the crystal's structure and ground state.", "r²SCAN puts Cu's and Ag's filled d levels too high, so such a compound's gap is typically 1 to 2 eV too narrow, and can close."], "caution": "Some of these results are doubtful; see the notes after them.", "structure": {"cell": {"a": 6.493, "c": 17.277}, "sites": [["Na", "9d", 0.5, 0, 0.5], ["Ag", "9e", 0.5, 0, 0], ["Zn", "3b", 0, 0, 0.5], ["F", "6c", 0, 0, 0.2388], ["F", "18h", 0.1489, 0.8511, 0.567]], "relaxed_in": "r²SCAN", "starting_structure": "a calculated one from the Alexandria database"}, "values": {"refractive_index_at_long_wavelengths": 1.54, "electronic_permittivity": 2.37, "refractive_index_at_589_nm": 1.56, "birefringence_at_long_wavelengths": 0.0, "birefringence_at_589_nm": 0.001, "abbe_number": 48, "onset_of_direct_absorption_at_1_per_μm_eV": 4.43, "onset_above_band_gap_eV": 0.68, "onset_of_direct_absorption_at_10_per_μm_eV": 6.53, "direct_absorption_at_589_nm_per_μm": 0, "efficiency_of_an_ideal_solar_cell_0.5_μm_thick_by_direct_absorption_percent": 0.0}, "ground_state": {"method": "r²SCAN", "program": "dft", "energy_above_hull_meV_per_atom": 21, "magnetic_order": "none"}, "notes_on_the_results": {"notes": ["Every transition is moved up by 1.48 eV, which makes the least direct gap 3.76 eV, as in HSE06. That is also its band gap.", "The transition across r²SCAN's least direct gap, at Γ, is forbidden or nearly so: its Kane energy 2|p|²/m is under 0.01 eV. The first transition at that point whose mean Kane energy is 1 eV or more lies 2.52 eV higher.", "Direct absorption that is under 1 per μm, but can still matter in a thick piece, begins at the least direct gap of 3.76 eV.", "Some polarisation reaches 1 per μm at 4.29 eV, and at 4.61 eV all of them do, a spread of 0.31 eV. By axis, it is first reached at 4.60 eV across c and 4.29 eV along c.", "Up to 11 eV, the mean ε₂, smoothed by 0.1 eV, has peaks of 1.6 at 7.9 eV and 1.4 at 8.9 eV.", "Spin–orbit coupling, which is left out, narrows the band gap by 0.09 eV, and may move the onsets by as much.", "The remaining notes are on the crystal's structure and ground state.", "The crystal's relaxation began in space group C2/m with 15 atoms in the primitive cell, and ended within 0.03 Å of the higher symmetry of space group R-3m."]}, "run_times": {"this_property": ["HSE06 single point with band energies (15 atoms, 48 k-points, bands at 3 k-points): 26 s on 16 vCPUs (Intel Xeon).", "r²SCAN single point with independent-particle optics (15 atoms, 84 k-points, 122 bands, k·p interpolation between the k-points): 35 s on 4 vCPUs (AMD EPYC).", "r²SCAN single point with independent-particle optics (15 atoms, 84 k-points, 1 k-point for the optics, 22 empty bands): 48 s on 4 vCPUs (Intel Xeon).", "Together these used 12 vCPU-minutes."]}}